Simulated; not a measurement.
{"formula": "K4PdO4", "space_group": "I4/m", "property": "electric field gradients and quadrupole couplings", "method": {"name": "r²SCAN", "program": "dft", "known_error": "In our tests on 74 crystals, none a known magnet or with a U, 83 quadrupole couplings lay typically 10% from the measured ones, but small ones can be far off, and in four salts with nearly degenerate d orbitals Fe's Mössbauer splittings were mostly 1.6 to 3 times too large."}, "notes": ["The gradients are for atoms at rest. Vzz is the tensor's principal value of largest size. A coupling is the size of eQVzz/h, for the isotope's tabulated quadrupole moment Q (Stone, IAEA, INDC(NDS)-0833, 2021).", "The gradients are those of the magnetic state, whose order, uneven filling of the orbitals or slight distortion can give a site a gradient or an asymmetry that the structure's symmetry forbids. Where it makes a site's atoms differ, the largest is given. An NQR line leaves out the hyperfine field of that order, which would split it.", "The remaining notes are on the crystal's structure and ground state.", "Without a U, r²SCAN can turn an insulating oxide or halide with moments into a metal.", "r²SCAN can give a metal moments that are too large, or that the real one lacks, and can choose the wrong order."], "caution": "Some of these results are doubtful; see the notes after them.", "structure": {"cell": {"a": 7.82, "c": 5.316}, "sites": [["K", "8h", 0.2043, 0.4081, 0], ["Pd", "2a", 0, 0, 0], ["O", "8h", 0.0763, 0.763, 0]], "relaxed_in": "r²SCAN", "starting_structure": "a calculated one, made by putting other elements into a structure from the Materials Project or the Crystallography Open Database and relaxing it with the learned potential PET-OMat"}, "values": {"sites": {"K": {"Vzz_1e21_V_per_m2": 3.04, "asymmetry": 0.21, "Vzz_axis": "at right angles to c", "isotope": "39K", "quadrupole_coupling_size_MHz": 4.43, "highest_NQR_line_MHz": 2.23}, "Pd": {"Vzz_1e21_V_per_m2": null}, "O": {"Vzz_1e21_V_per_m2": 7.05, "asymmetry": 0.84, "isotope": "17O", "quadrupole_coupling_size_MHz": 4.36, "highest_NQR_line_MHz": 1.19}}}, "ground_state": {"method": "r²SCAN", "program": "dft", "energy_above_hull_meV_per_atom": 42, "magnetic_order": "ferromagnetic"}, "notes_on_the_results": {"notes": ["In 10²¹ V/m², Vzz comes out as −3.09 (asymmetry 0.00) at Pd. That isn't given as a value, since it's what is left of large parts that cancel, on which our codes have disagreed.", "At O, a coarser mesh of k-points may change the gradient by up to a quarter, or by 0.04 × 10²¹ V/m² where it is small.", "Where the asymmetry is near 1, Vzz's sign and axis say little.", "The remaining notes are on the crystal's structure and ground state.", "The Pd ions lie on a symmetry axis and, by a rough count from the net moment, may have their d level partly filled. Uniform strains that split it led to no clearly lower state, but no run started from a Jahn–Teller distortion that alternates from ion to ion. So r²SCAN could have missed a gap that needs such a distortion, or an order of the orbitals or charges."]}, "run_times": {"this_property": ["r²SCAN single point with electric field gradients, 2 runs (9 atoms, spin-polarised): 30 s (2,592 k-points) and 36 s (1,215 k-points) on 16 vCPUs."]}}